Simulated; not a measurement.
{"material": "amorphous Sc₀.₈Al₀.₂O₁.₅ on Ge", "family": "amorphous insulators on silicon, germanium and other cubic channels", "design": {"channel": "Ge", "host": "Sc", "guest": "Al", "share": 0.2, "nitrogen": 0}, "what": "one periodic stack of amorphous Sc₀.₈Al₀.₂O₁.₅ and Ge(001), with two interfaces", "formula": "Al11Sc43Ge88O97", "method": "A stack is periodic, with two abrupt interfaces on Ge(001), and has no native oxide, interlayer, hydrogen or fixed charge. The insulator has just enough extra anions to take the electrons of the faces' cut bonds. The insulator was melted and quenched between the faces by the learned potential PET-MAD, with every mass set to 25 u, under restraints that keep the channel whole, its back bonds free of anions, the anions apart and the film unpolarised. Then r²SCAN relaxed it for up to about eight steps at one k-point, with the channel's inner planes held, and lined up the two sides by the potentials at their atoms. The insulator's edges are medians over 6 cells of the glass alone, which PET-MAD quenched and r²SCAN relaxed. They are from PBE0 with 1/ε∞ of exact exchange, in one snapshot of PET-MAD's zero-point and 300 K vibrations. The channel's edges are HSE06's at r²SCAN's lattice, with the valence edge raised as spin–orbit coupling raises r²SCAN's. The code is our DFT code, but for the channel's lattice and spin–orbit shift and the glass's ε∞, which are VASP's.", "check_against_measurements": {"summary": "This method failed its check, against internal photoemission from one group on 12 channels and photoemission from seven groups on silicon. Between channels, a change in the insulator's conduction edge over the channel's valence edge was 0.68 eV off (root mean square), where 0.5 was allowed and predicting no change gives 0.70. A change of insulator was 0.69 eV off for electrons, against 0.64, and 0.87 for holes, against 0.92. Without silica, both were about twice as far off as predicting no change. Against internal photoemission, the conduction edges of insulators other than silica lay 0.5 eV too low on silicon, on average, and 0.5 eV too high on germanium. Barriers for holes were 0.7 eV too high on average, and Al₂O₃'s and HfO₂'s on silicon 0.9 to 2.3 eV too high. Nine of the alloy channels weren't compared, SiGe among them. The channel's gap, which the barrier for electrons subtracts, is unchecked, as are the density, the permittivity and the bonds.", "properties": {}}, "caveats": ["The potential feels no long-range field, and it sets where the ions near the interface end up, and so the interface's dipole. Melting eight pairs again in r²SCAN moved their mean barriers by up to 0.7 eV, and the standard errors leave that out.", "A stack has a gap if r²SCAN gives it over 0.3 eV at its one k-point. The others are averaged in, and the mean is unsound if they are the majority.", "By our own rule, a cell is partly crystallised if its cations' strongest Bragg peak is over half a perfect crystal's. Glassy ones have 0.15 to 0.4 of it, and some lie between.", "The hybrid's gaps of these glasses can miss those of real films by about 2 eV either way. Silica's is 9.9 eV against a measured 8.9 (Afanas'ev and Stesmans, 2000)."], "this_stack": {"electron_barrier_ev": 2.781, "hole_barrier_ev": 2.638, "r2scan_gap_at_one_k_point_ev": 0.715}, "mean_of_all_stacks": {"electron_barrier_ev": 2.774, "hole_barrier_ev": 2.645, "percent_with_a_gap": 90.0}, "partly_crystallised": false, "strongest_bragg_peak_of_the_cations": 0.196, "mean_atom_of_the_channel_faces": {"bonds_to_insulator_anions": 1.938, "bonds_to_insulator_cations": 0.062, "bonds_along_the_face": 0.125, "share_with_under_four_bonds": 0.062}, "largest_force_left_ev_angstrom": 0.044, "quench_ps": 13.8, "structure_from_learned_potential": {"lattice_angstrom": [[11.361, 0.0, 0.0], [0.0, 11.361, 0.0], [0.0, 0.0, 31.858]], "sites_fractional": [["Ge", 0.0058, 0.0079, 0.433], ["Ge", 0.1885, 0.2328, 0.4499], ["Ge", 0.9906, 0.4937, 0.4314], ["Ge", 0.2618, 0.7699, 0.4658], ["Ge", 0.4786, 0.991, 0.4531], ["Ge", 0.7621, 0.3027, 0.4484], ["Ge", 0.5274, 0.5343, 0.4492], ["Ge", 0.7999, 0.8016, 0.451], ["Ge", 0.1249, 0.3695, 0.3935], ["Ge", 0.368, 0.1381, 0.4094], ["Ge", 0.1403, 0.8646, 0.4018], ["Ge", 0.3733, 0.6439, 0.4081], ["Ge", 0.625, 0.3973, 0.3994], ["Ge", 0.8606, 0.1396, 0.4024], ["Ge", 0.628, 0.8842, 0.4077], ["Ge", 0.8729, 0.6455, 0.3993], ["Ge", 0.9933, 0.2462, 0.3544], ["Ge", 0.2556, 0.0051, 0.3592], ["Ge", 0.0069, 0.7568, 0.3556], ["Ge", 0.2607, 0.5062, 0.3587], ["Ge", 0.4998, 0.2546, 0.3604], ["Ge", 0.7464, 0.0034, 0.3585], ["Ge", 0.5041, 0.7535, 0.36], ["Ge", 0.7545, 0.5103, 0.3554], ["Ge", 0.125, 0.125, 0.312], ["Ge", 0.375, 0.375, 0.312], ["Ge", 0.125, 0.625, 0.312], ["Ge", 0.375, 0.875, 0.312], ["Ge", 0.625, 0.125, 0.312], ["Ge", 0.875, 0.375, 0.312], ["Ge", 0.625, 0.625, 0.312], ["Ge", 0.875, 0.875, 0.312], ["Ge", 0.0, 0.0, 0.2675], ["Ge", 0.25, 0.25, 0.2675], ["Ge", 0.0, 0.5, 0.2675], ["Ge", 0.25, 0.75, 0.2675], ["Ge", 0.5, 0.0, 0.2675], ["Ge", 0.75, 0.25, 0.2675], ["Ge", 0.5, 0.5, 0.2675], ["Ge", 0.75, 0.75, 0.2675], ["Ge", 0.125, 0.375, 0.2229], ["Ge", 0.375, 0.125, 0.2229], ["Ge", 0.125, 0.875, 0.2229], ["Ge", 0.375, 0.625, 0.2229], ["Ge", 0.625, 0.375, 0.2229], ["Ge", 0.875, 0.125, 0.2229], ["Ge", 0.625, 0.875, 0.2229], ["Ge", 0.875, 0.625, 0.2229], ["Ge", 0.0, 0.25, 0.1783], ["Ge", 0.25, 0.0, 0.1783], ["Ge", 0.0, 0.75, 0.1783], ["Ge", 0.25, 0.5, 0.1783], ["Ge", 0.5, 0.25, 0.1783], ["Ge", 0.75, 0.0, 0.1783], ["Ge", 0.5, 0.75, 0.1783], ["Ge", 0.75, 0.5, 0.1783], ["Ge", 0.125, 0.125, 0.1337], ["Ge", 0.375, 0.375, 0.1337], ["Ge", 0.125, 0.625, 0.1337], ["Ge", 0.375, 0.875, 0.1337], ["Ge", 0.625, 0.125, 0.1337], ["Ge", 0.875, 0.375, 0.1337], ["Ge", 0.625, 0.625, 0.1337], ["Ge", 0.875, 0.875, 0.1337], ["Ge", 0.0095, 0.9881, 0.0875], ["Ge", 0.2563, 0.2435, 0.0853], ["Ge", 0.0029, 0.4964, 0.0911], ["Ge", 0.259, 0.7427, 0.0887], ["Ge", 0.4962, 0.0023, 0.0893], ["Ge", 0.7622, 0.2452, 0.0868], ["Ge", 0.5093, 0.4909, 0.0862], ["Ge", 0.7566, 0.7448, 0.0885], ["Ge", 0.1344, 0.3845, 0.046], ["Ge", 0.3838, 0.1195, 0.0364], ["Ge", 0.1344, 0.8601, 0.0421], ["Ge", 0.391, 0.6253, 0.0432], ["Ge", 0.635, 0.3613, 0.0394], ["Ge", 0.8873, 0.1071, 0.0406], ["Ge", 0.6294, 0.8796, 0.0492], ["Ge", 0.8864, 0.6165, 0.0451], ["Ge", 0.0164, 0.3036, 0.9881], ["Ge", 0.2756, 0.9591, 0.9949], ["Ge", 0.032, 0.7123, 0.9976], ["Ge", 0.2485, 0.5172, 0.0018], ["Ge", 0.5633, 0.1899, 0.9957], ["Ge", 0.7227, 0.019, 0.0019], ["Ge", 0.5016, 0.7727, 0.0016], ["Ge", 0.782, 0.477, 0.998], ["O", 0.0093, 0.5525, 0.6353], ["O", 0.6264, 0.9461, 0.8971], ["O", 0.7897, 0.9358, 0.96], ["O", 0.0689, 0.1991, 0.7217], ["O", 0.5597, 0.3879, 0.8042], ["Sc", 0.114, 0.1111, 0.9246], ["Sc", 0.2649, 0.8677, 0.8877], ["O", 0.0422, 0.7645, 0.5396], ["O", 0.731, 0.8744, 0.6941], ["Al", 0.4865, 0.698, 0.8042], ["O", 0.4563, 0.43, 0.4816], ["O", 0.8037, 0.5862, 0.824], ["O", 0.08, 0.1978, 0.6183], ["Sc", 0.795, 0.0169, 0.9009], ["O", 0.9692, 0.0856, 0.8958], ["O", 0.4836, 0.3158, 0.7283], ["Sc", 0.5901, 0.9861, 0.8379], ["O", 0.3877, 0.5195, 0.5642], ["Sc", 0.0845, 0.7991, 0.8134], ["O", 0.1716, 0.3969, 0.6692], ["O", 0.5147, 0.7429, 0.6966], ["O", 0.7561, 0.1897, 0.8995], ["O", 0.0515, 0.6031, 0.8048], ["Sc", 0.0275, 0.5982, 0.8678], ["O", 0.1423, 0.6138, 0.9779], ["Sc", 0.3113, 0.6017, 0.8662], ["O", 0.7358, 0.7146, 0.8921], ["Sc", 0.8613, 0.4974, 0.6713], ["Sc", 0.4896, 0.181, 0.6827], ["Sc", 0.0748, 0.6592, 0.6862], ["Sc", 0.6261, 0.5496, 0.6152], ["O", 0.0939, 0.1105, 0.4624], ["Sc", 0.3225, 0.4035, 0.7002], ["O", 0.376, 0.9348, 0.6019], ["O", 0.3221, 0.5842, 0.7072], ["Sc", 0.1676, 0.0647, 0.7011], ["Sc", 0.915, 0.2699, 0.8817], ["O", 0.3339, 0.6152, 0.8038], ["O", 0.9319, 0.3363, 0.6831], ["O", 0.429, 0.2828, 0.541], ["O", 0.0239, 0.5095, 0.7273], ["O", 0.3036, 0.4283, 0.9626], ["O", 0.9238, 0.7072, 0.7058], ["O", 0.3413, 0.1583, 0.8081], ["O", 0.6441, 0.5885, 0.4801], ["Al", 0.0761, 0.3594, 0.7132], ["O", 0.063, 0.5482, 0.4749], ["O", 0.1271, 0.4919, 0.5605], ["O", 0.5029, 0.009, 0.6922], ["Sc", 0.9269, 0.8796, 0.5374], ["O", 0.2135, 0.3916, 0.7479], ["O", 0.574, 0.0767, 0.7786], ["O", 0.5246, 0.187, 0.8582], ["Sc", 0.0884, 0.6631, 0.585], ["O", 0.8306, 0.059, 0.7454], ["O", 0.9583, 0.3167, 0.5666], ["O", 0.6872, 0.3016, 0.4975], ["Sc", 0.2489, 0.3662, 0.9084], ["O", 0.5637, 0.6227, 0.763], ["Sc", 0.5997, 0.4613, 0.7502], ["Sc", 0.2471, 0.1505, 0.6156], ["O", 0.5235, 0.0163, 0.5042], ["Sc", 0.7614, 0.53, 0.8832], ["Sc", 0.3193, 0.9789, 0.7968], ["Sc", 0.4506, 0.358, 0.5995], ["O", 0.6865, 0.1541, 0.6855], ["O", 0.0755, 0.2861, 0.9361], ["Al", 0.3956, 0.6716, 0.5713], ["O", 0.8749, 0.0928, 0.6364], ["Sc", 0.5581, 0.7748, 0.8934], ["Sc", 0.7851, 0.7691, 0.8308], ["O", 0.2689, 0.3214, 0.5942], ["O", 0.1901, 0.9321, 0.834], ["Sc", 0.194, 0.5585, 0.7683], ["Sc", 0.4901, 0.228, 0.7889], ["Al", 0.2445, 0.8477, 0.6228], ["O", 0.5326, 0.2286, 0.9439], ["O", 0.0949, 0.7836, 0.6367], ["O", 0.9865, 0.0284, 0.5659], ["O", 0.7801, 0.9786, 0.8369], ["O", 0.636, 0.4015, 0.8853], ["Sc", 0.6628, 0.0197, 0.725], ["Sc", 0.7782, 0.3637, 0.5676], ["Sc", 0.9062, 0.0636, 0.8036], ["Sc", 0.093, 0.382, 0.6135], ["O", 0.909, 0.9177, 0.4671], ["O", 0.1807, 0.9916, 0.6369], ["Al", 0.4233, 0.6393, 0.6674], ["Sc", 0.6912, 0.1101, 0.6224], ["O", 0.8782, 0.8433, 0.5989], ["Sc", 0.4848, 0.879, 0.6522], ["Sc", 0.3197, 0.7869, 0.7304], ["O", 0.592, 0.7419, 0.9584], ["Al", 0.7373, 0.6239, 0.5236], ["O", 0.5216, 0.6081, 0.8525], ["O", 0.9145, 0.4533, 0.885], ["O", 0.3828, 0.4208, 0.8725], ["O", 0.6212, 0.9331, 0.6076], ["O", 0.4073, 0.8266, 0.783], ["Sc", 0.2878, 0.4014, 0.535], ["Sc", 0.4973, 0.9169, 0.5551], ["Sc", 0.9038, 0.1584, 0.6952], ["O", 0.2558, 0.7242, 0.5864], ["Sc", 0.9016, 0.8774, 0.7293], ["O", 0.4025, 0.9826, 0.8595], ["Sc", 0.7331, 0.7894, 0.6208], ["O", 0.9539, 0.7432, 0.9521], ["O", 0.259, 0.96, 0.7376], ["O", 0.3557, 0.8956, 0.4548], ["O", 0.5938, 0.8093, 0.8284], ["Sc", 0.6827, 0.7069, 0.718], ["O", 0.7969, 0.7585, 0.7673], ["O", 0.3854, 0.7474, 0.896], ["O", 0.603, 0.4198, 0.5651], ["O", 0.8727, 0.3575, 0.9798], ["O", 0.0037, 0.9845, 0.6918], ["O", 0.4857, 0.6913, 0.6179], ["O", 0.6925, 0.6691, 0.5742], ["O", 0.2083, 0.9677, 0.9434], ["O", 0.7619, 0.4336, 0.6248], ["Sc", 0.0004, 0.95, 0.6286], ["Al", 0.939, 0.1655, 0.5882], ["Sc", 0.7777, 0.7446, 0.9502], ["O", 0.7186, 0.6439, 0.6585], ["O", 0.8997, 0.3788, 0.4595], ["O", 0.4709, 0.4821, 0.6522], ["O", 0.994, 0.1492, 0.9987], ["O", 0.5284, 0.2095, 0.6233], ["O", 0.7593, 0.5601, 0.9525], ["Al", 0.5485, 0.3531, 0.5174], ["O", 0.1729, 0.3181, 0.4955], ["O", 0.7596, 0.5174, 0.7297], ["Al", 0.6144, 0.251, 0.8984], ["O", 0.9294, 0.2233, 0.8254], ["O", 0.1724, 0.7235, 0.8681], ["Al", 0.3747, 0.1369, 0.8629], ["O", 0.3089, 0.1838, 0.6736], ["O", 0.9916, 0.92, 0.7813], ["Sc", 0.8946, 0.5948, 0.7669], ["O", 0.4551, 0.767, 0.5342], ["O", 0.9499, 0.7684, 0.8516], ["O", 0.1669, 0.495, 0.8801], ["O", 0.324, 0.7908, 0.6662], ["Al", 0.5206, 0.4532, 0.8527], ["O", 0.7754, 0.1878, 0.5763], ["O", 0.3962, 0.8702, 0.9787], ["O", 0.1582, 0.7253, 0.7433], ["O", 0.2585, 0.1837, 0.895], ["O", 0.7923, 0.7629, 0.5046], ["Sc", 0.0026, 0.4371, 0.5193], ["O", 0.842, 0.5097, 0.5327]]}, "structure_after_r2scan": {"lattice_angstrom": [[11.361, 0.0, 0.0], [0.0, 11.361, 0.0], [0.0, 0.0, 31.858]], "sites_fractional": [["Ge", 0.0101, 0.9965, 0.4341], ["Ge", 0.1827, 0.2272, 0.4505], ["Ge", 0.9876, 0.4923, 0.4332], ["Ge", 0.305, 0.7551, 0.49], ["Ge", 0.4748, 0.9834, 0.4558], ["Ge", 0.7554, 0.3009, 0.4497], ["Ge", 0.5195, 0.5325, 0.4488], ["Ge", 0.796, 0.7985, 0.4509], ["Ge", 0.1202, 0.3674, 0.3953], ["Ge", 0.3642, 0.1325, 0.4121], ["Ge", 0.149, 0.8535, 0.4014], ["Ge", 0.3642, 0.6446, 0.405], ["Ge", 0.6214, 0.3946, 0.398], ["Ge", 0.8623, 0.1338, 0.4026], ["Ge", 0.6256, 0.8848, 0.4087], ["Ge", 0.8743, 0.6444, 0.4004], ["Ge", 0.9919, 0.245, 0.3547], ["Ge", 0.2539, 0.0026, 0.3593], ["Ge", 0.007, 0.7563, 0.3553], ["Ge", 0.2558, 0.5023, 0.3581], ["Ge", 0.4946, 0.2497, 0.3606], ["Ge", 0.7456, 0.0013, 0.3583], ["Ge", 0.5035, 0.753, 0.3597], ["Ge", 0.7544, 0.5106, 0.3559], ["Ge", 0.125, 0.125, 0.312], ["Ge", 0.375, 0.375, 0.312], ["Ge", 0.125, 0.625, 0.312], ["Ge", 0.375, 0.875, 0.312], ["Ge", 0.625, 0.125, 0.312], ["Ge", 0.875, 0.375, 0.312], ["Ge", 0.625, 0.625, 0.312], ["Ge", 0.875, 0.875, 0.312], ["Ge", 0.0, 0.0, 0.2675], ["Ge", 0.25, 0.25, 0.2675], ["Ge", 0.0, 0.5, 0.2675], ["Ge", 0.25, 0.75, 0.2675], ["Ge", 0.5, 0.0, 0.2675], ["Ge", 0.75, 0.25, 0.2675], ["Ge", 0.5, 0.5, 0.2675], ["Ge", 0.75, 0.75, 0.2675], ["Ge", 0.125, 0.375, 0.2229], ["Ge", 0.375, 0.125, 0.2229], ["Ge", 0.125, 0.875, 0.2229], ["Ge", 0.375, 0.625, 0.2229], ["Ge", 0.625, 0.375, 0.2229], ["Ge", 0.875, 0.125, 0.2229], ["Ge", 0.625, 0.875, 0.2229], ["Ge", 0.875, 0.625, 0.2229], ["Ge", 0.0, 0.25, 0.1783], ["Ge", 0.25, 0.0, 0.1783], ["Ge", 0.0, 0.75, 0.1783], ["Ge", 0.25, 0.5, 0.1783], ["Ge", 0.5, 0.25, 0.1783], ["Ge", 0.75, 0.0, 0.1783], ["Ge", 0.5, 0.75, 0.1783], ["Ge", 0.75, 0.5, 0.1783], ["Ge", 0.125, 0.125, 0.1337], ["Ge", 0.375, 0.375, 0.1337], ["Ge", 0.125, 0.625, 0.1337], ["Ge", 0.375, 0.875, 0.1337], ["Ge", 0.625, 0.125, 0.1337], ["Ge", 0.875, 0.375, 0.1337], ["Ge", 0.625, 0.625, 0.1337], ["Ge", 0.875, 0.875, 0.1337], ["Ge", 0.0059, 0.9909, 0.0881], ["Ge", 0.2538, 0.2449, 0.0862], ["Ge", 0.0005, 0.498, 0.0919], ["Ge", 0.2554, 0.745, 0.0889], ["Ge", 0.4927, 0.0039, 0.0901], ["Ge", 0.7598, 0.2479, 0.0867], ["Ge", 0.5057, 0.4925, 0.0869], ["Ge", 0.7528, 0.7469, 0.0894], ["Ge", 0.1286, 0.3833, 0.047], ["Ge", 0.3767, 0.1189, 0.037], ["Ge", 0.1257, 0.8601, 0.0428], ["Ge", 0.3839, 0.6236, 0.0435], ["Ge", 0.6277, 0.3616, 0.04], ["Ge", 0.8802, 0.1056, 0.0413], ["Ge", 0.6234, 0.8791, 0.0502], ["Ge", 0.8784, 0.6157, 0.0464], ["Ge", 0.0091, 0.3024, 0.99], ["Ge", 0.2668, 0.958, 0.9964], ["Ge", 0.0215, 0.7112, 0.9996], ["Ge", 0.2396, 0.5165, 0.0028], ["Ge", 0.554, 0.1901, 0.9974], ["Ge", 0.7147, 0.019, 0.0031], ["Ge", 0.493, 0.7726, 0.0038], ["Ge", 0.775, 0.4756, 0.9999], ["O", 0.9917, 0.546, 0.6368], ["O", 0.6104, 0.9426, 0.8985], ["O", 0.776, 0.9342, 0.9608], ["O", 0.0491, 0.1916, 0.7234], ["O", 0.5435, 0.3837, 0.8049], ["Sc", 0.0999, 0.109, 0.9265], ["Sc", 0.2486, 0.863, 0.8887], ["O", 0.0345, 0.7633, 0.5414], ["O", 0.7121, 0.8667, 0.6944], ["Al", 0.4698, 0.693, 0.8052], ["O", 0.4473, 0.4283, 0.4804], ["O", 0.7863, 0.5811, 0.8253], ["O", 0.0584, 0.1925, 0.6212], ["Sc", 0.7786, 0.0145, 0.9018], ["O", 0.9536, 0.087, 0.8978], ["O", 0.4649, 0.3084, 0.7295], ["Sc", 0.5737, 0.9813, 0.839], ["O", 0.3719, 0.5115, 0.5647], ["Sc", 0.0672, 0.7927, 0.815], ["O", 0.1512, 0.3864, 0.6704], ["O", 0.5006, 0.7319, 0.6969], ["O", 0.7393, 0.1868, 0.9008], ["O", 0.0337, 0.5973, 0.806], ["Sc", 0.0128, 0.5919, 0.8692], ["O", 0.1326, 0.6142, 0.9804], ["Sc", 0.2962, 0.5974, 0.8676], ["O", 0.7196, 0.7101, 0.8934], ["Sc", 0.8422, 0.4918, 0.6724], ["Sc", 0.4726, 0.174, 0.6838], ["Sc", 0.0556, 0.6527, 0.6875], ["Sc", 0.611, 0.5445, 0.615], ["O", 0.095, 0.0998, 0.4637], ["Sc", 0.3017, 0.3909, 0.7018], ["O", 0.3632, 0.9198, 0.6021], ["O", 0.3076, 0.5726, 0.7078], ["Sc", 0.1493, 0.0573, 0.7026], ["Sc", 0.8974, 0.2649, 0.8818], ["O", 0.3149, 0.6109, 0.8045], ["O", 0.9109, 0.3298, 0.685], ["O", 0.4143, 0.2799, 0.5403], ["O", 0.0056, 0.5029, 0.7283], ["O", 0.2925, 0.4298, 0.9626], ["O", 0.9036, 0.7004, 0.7067], ["O", 0.3259, 0.1517, 0.809], ["O", 0.6293, 0.5931, 0.4812], ["Al", 0.0553, 0.3517, 0.7144], ["O", 0.0547, 0.5431, 0.4783], ["O", 0.11, 0.4856, 0.5625], ["O", 0.4842, 0.0016, 0.6936], ["Sc", 0.9163, 0.8752, 0.5376], ["O", 0.1933, 0.3825, 0.7492], ["O", 0.5581, 0.0708, 0.7798], ["O", 0.5081, 0.1819, 0.8597], ["Sc", 0.0685, 0.6575, 0.5868], ["O", 0.812, 0.0499, 0.7459], ["O", 0.9418, 0.3103, 0.5675], ["O", 0.6759, 0.3014, 0.4981], ["Sc", 0.2354, 0.3618, 0.9095], ["O", 0.548, 0.6171, 0.7645], ["Sc", 0.5803, 0.4558, 0.7506], ["Sc", 0.2248, 0.1485, 0.6182], ["O", 0.5171, 0.0013, 0.5084], ["Sc", 0.7453, 0.526, 0.8847], ["Sc", 0.3028, 0.973, 0.7975], ["Sc", 0.4356, 0.3496, 0.5995], ["O", 0.6671, 0.1472, 0.6866], ["O", 0.0683, 0.2846, 0.9384], ["Al", 0.3751, 0.6598, 0.5747], ["O", 0.8554, 0.0852, 0.6372], ["Sc", 0.5422, 0.7716, 0.8952], ["Sc", 0.7686, 0.7646, 0.832], ["O", 0.253, 0.3138, 0.595], ["O", 0.1734, 0.9262, 0.8349], ["Sc", 0.1747, 0.5501, 0.7695], ["Sc", 0.4747, 0.2227, 0.7903], ["Al", 0.228, 0.8395, 0.6248], ["O", 0.5204, 0.2276, 0.946], ["O", 0.0787, 0.7778, 0.6386], ["O", 0.9702, 0.0246, 0.5672], ["O", 0.7641, 0.9729, 0.8383], ["O", 0.6193, 0.398, 0.8861], ["Sc", 0.6438, 0.0126, 0.7261], ["Sc", 0.7618, 0.3591, 0.5676], ["Sc", 0.8871, 0.0579, 0.8035], ["Sc", 0.0734, 0.3775, 0.6148], ["O", 0.9073, 0.9118, 0.4675], ["O", 0.1673, 0.9848, 0.6375], ["Al", 0.4086, 0.6283, 0.6686], ["Sc", 0.6737, 0.1046, 0.6235], ["O", 0.8662, 0.8347, 0.5994], ["Sc", 0.47, 0.869, 0.6547], ["Sc", 0.3011, 0.7781, 0.7321], ["O", 0.5808, 0.7394, 0.9601], ["Al", 0.7257, 0.624, 0.5242], ["O", 0.5031, 0.604, 0.8533], ["O", 0.8982, 0.4482, 0.8863], ["O", 0.3676, 0.416, 0.873], ["O", 0.6063, 0.9264, 0.6091], ["O", 0.3914, 0.8208, 0.7839], ["Sc", 0.2681, 0.3942, 0.5366], ["Sc", 0.4892, 0.907, 0.5591], ["Sc", 0.8858, 0.1514, 0.6958], ["O", 0.2382, 0.7134, 0.5896], ["Sc", 0.8834, 0.8711, 0.7302], ["O", 0.3864, 0.9767, 0.8604], ["Sc", 0.7215, 0.7845, 0.6225], ["O", 0.9412, 0.7424, 0.9547], ["O", 0.2393, 0.9509, 0.7389], ["O", 0.3603, 0.8753, 0.4591], ["O", 0.5769, 0.8045, 0.8301], ["Sc", 0.6682, 0.6983, 0.7187], ["O", 0.7795, 0.7523, 0.7685], ["O", 0.3693, 0.7434, 0.8978], ["O", 0.5871, 0.415, 0.5653], ["O", 0.8652, 0.3552, 0.9825], ["O", 0.9863, 0.9784, 0.6922], ["O", 0.4695, 0.6856, 0.6182], ["O", 0.6726, 0.6705, 0.5739], ["O", 0.1976, 0.9667, 0.9452], ["O", 0.7454, 0.4282, 0.6248], ["Sc", 0.9856, 0.9449, 0.6289], ["Al", 0.9196, 0.1603, 0.5894], ["Sc", 0.765, 0.7413, 0.9512], ["O", 0.7048, 0.6368, 0.6584], ["O", 0.8908, 0.3779, 0.4607], ["O", 0.4593, 0.4762, 0.6517], ["O", 0.9873, 0.1474, 0.9998], ["O", 0.5095, 0.2011, 0.6241], ["O", 0.7497, 0.5571, 0.9541], ["Al", 0.534, 0.3506, 0.5172], ["O", 0.1589, 0.3109, 0.4963], ["O", 0.7409, 0.5126, 0.7303], ["Al", 0.5978, 0.2479, 0.8994], ["O", 0.9029, 0.2187, 0.8252], ["O", 0.1565, 0.7182, 0.8693], ["Al", 0.3584, 0.1309, 0.8636], ["O", 0.2903, 0.1785, 0.6759], ["O", 0.9719, 0.9118, 0.7826], ["Sc", 0.8757, 0.5874, 0.7686], ["O", 0.4207, 0.7569, 0.5328], ["O", 0.9334, 0.7613, 0.8536], ["O", 0.1521, 0.4915, 0.8822], ["O", 0.3089, 0.7833, 0.6679], ["Al", 0.5047, 0.4496, 0.8531], ["O", 0.7576, 0.1838, 0.5774], ["O", 0.3858, 0.8674, 0.981], ["O", 0.1404, 0.7156, 0.7436], ["O", 0.2442, 0.1789, 0.8961], ["O", 0.7842, 0.7609, 0.5051], ["Sc", 0.9868, 0.4317, 0.5202], ["O", 0.8275, 0.5084, 0.5343]]}, "definitions": "The barrier for holes is the channel's valence edge less the insulator's, and that for electrons is the insulator's conduction edge less the channel's. By our own rule, the glass's valence edge passes over one filled level for every 20 anions, which in oxides usually puts it 0.2 to 0.7 eV under the highest, and with nitrogen can put it further. Its conduction edge passes over up to as many empty levels that are spread over fewer than ten atoms.", "run_times": ["r²SCAN and HSE06 on the channel's crystal in our DFT code (8 atoms): 44 s on 16 vCPUs (Intel Xeon).", "melt, quench and vibrations of the glass with PET-MAD, 6 runs (110 atoms): 2,242 to 2,596 s each on 4 vCPUs (AMD EPYC).", "r²SCAN relaxation of the glass in our DFT code, 6 runs (110 atoms): 73 to 520 s each on 16 vCPUs (AMD EPYC, Intel Xeon).", "levels of the glass in our DFT code, once with HSE06 and twice with dielectric-dependent PBE0, 6 runs (110 atoms): 226 to 497 s each on 16 vCPUs (AMD EPYC, Intel Xeon).", "melt and quench of the insulator on the channel with PET-MAD, 10 runs (239 atoms): 478 to 1,425 s each on 16 vCPUs (AMD EPYC, Intel Xeon).", "r²SCAN relaxation of the stack in our DFT code, 10 runs (239 atoms): 214 to 675 s each on 16 vCPUs (AMD EPYC, Intel Xeon)."]}